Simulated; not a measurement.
{"formula": "K2CuSbCl6", "space_group": "P1", "property": "orbital make-up of the electronic states", "method": {"name": "r²SCAN+rVV10, with Löwdin's projections of the states", "program": "our DFT code", "known_error": "In our tests on 61 crystals, our DFT code and VASP agreed within 0.05 eV on a centre and 1 point on a share nine times in ten, but another choice of orbitals often changes a share by 10 to 60% of itself, and typically moves a centre by 0.1 eV, or by 0.3 for an early metal's d and 0.7 for a metal's p."}, "notes": ["Our DFT code projects the states on free atoms' orbitals, made orthogonal by Löwdin's method, and our own script averages over energy, so counts and shares are approximate.", "A shell's centre is the mean energy of the middle 80% of its filled states, over all its element's atoms, and its marks are the means around their 10% and 90% points. Its count includes its share of the bonds, so a formally empty shell has one too.", "Energies are from the valence-band top, and states are counted down to −12 eV, or −17 for K 3p, Sb 5s, Sb 5p and Cl 3p. A shell may have gaps between its marks, so its centre is a mean and needn't be a level. Weight in a distant band can pull a mark far out, and the centre too.", "The shares of the highest filled and the lowest empty state are means over any states that are degenerate with them. Those within 0.3 eV can differ, since a flatter band nearby can outweigh that state.", "The rest of the states lies in shells that aren't named, such as most elements' outer s, or in no orbital, as between the atoms. Most metals' empty p shells aren't projected on, so their neighbours' counts and shares take in part of that weight.", "These states are calculated without spin–orbit coupling, which would split Sb 5p.", "The remaining notes are on the crystal's structure and ground state.", "r²SCAN binds monovalent Cu in halides too weakly against divalent Cu and the metal, by 0.3 to 0.5 eV for each Cu atom in our tests against measurement. So it makes the real CuCl, CuBr and CuI unstable, and halides with less Cu too stable.", "r²SCAN+rVV10 puts Cu's and Ag's filled d levels too high, so such a compound's gap is typically 1 to 2 eV too narrow, and can close.", "With spin–orbit coupling a gap in r²SCAN+rVV10 is usually too narrow, so it needn't be nearer the real one than the gap without."], "values": {"filled_shells": {"K 3p": {"electrons_per_atom": 6.0, "centre_eV": -13.52, "lower_mark_eV": -13.6, "upper_mark_eV": -13.4}, "Cu 3d": {"electrons_per_atom": 9.8, "centre_eV": -0.66, "lower_mark_eV": -3.1, "upper_mark_eV": -0.2}, "Sb 5s": {"electrons_per_atom": 1.9, "centre_eV": -8.29, "lower_mark_eV": -13.0, "upper_mark_eV": -1.8}, "Sb 5p": {"electrons_per_atom": 2.0, "centre_eV": null, "lower_mark_eV": null, "upper_mark_eV": -2.8}, "Cl 3p": {"electrons_per_atom": 5.6, "centre_eV": -3.65, "lower_mark_eV": -5.3, "upper_mark_eV": -2.3}}, "shares_within_0.3_eV_of_the_valence_band_top_percent": {"Cu 3d": 75, "Cl 3p": 20, "Sb 5s": 1, "Sb 5p": 1, "the rest": 2}, "shares_within_0.3_eV_of_the_conduction_band_bottom_percent": {"Sb 5p": 58, "Cl 3p": 21, "Cu 3d": 1, "the rest": 19}, "shares_of_the_highest_filled_state_percent": {"Cu 3d": 65, "Cl 3p": 28, "Sb 5s": 5, "the rest": 2}, "shares_of_the_lowest_empty_state_percent": {"Sb 5p": 59, "Cl 3p": 20, "Cu 3d": 1, "the rest": 20}}, "structure": {"cell": {"a": 6.57, "b": 7.446, "c": 7.366, "alpha": 120.31, "beta": 100.22, "gamma": 105.48}, "sites": [["K", "1a", 0, 0, 0], ["K", "1a", 0.3607, 0.8225, 0.4607], ["Cu", "1a", 0.771, 0.5773, 0.2369], ["Sb", "1a", 0.1763, 0.4071, 0.7127], ["Cl", "1a", 0.4073, 0.2629, 0.4821], ["Cl", "1a", 0.3941, 0.3792, 0.0359], ["Cl", "1a", 0.4488, 0.8164, 0.9053], ["Cl", "1a", 0.8754, 0.9438, 0.5415], ["Cl", "1a", 0.9397, 0.4133, 0.3776], ["Cl", "1a", 0.9535, 0.5895, 1.0029]], "relaxed_in": "r²SCAN+rVV10", "starting_structure": "a calculated one from the Alexandria database"}, "ground_state": {"method": "r²SCAN+rVV10", "program": "our DFT code", "energy_above_hull_meV_per_atom": 38, "magnetic_order": "none"}, "notes_on_the_results": {"notes": ["Part of Sb 5p lies far down, among the s bands, which pull its lower mark down to −15.9 eV, and can pull its centre too, which comes out at −6.34 eV, so neither is given as a value.", "The highest energy at which K 3p holds most of the states is −13.41 eV, and the next band begins 3.60 eV above that."]}, "run_times": {"this_property": ["Our DFT code, r²SCAN+rVV10 single point with density of states (10 atoms, 100 k-points, 900-point k-mesh for the density of states): 2.0 min on 16 vCPUs (Intel Xeon)."]}}